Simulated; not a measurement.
{"formula": "Mg10TiSnO8(BO3)4", "space_group": "C2/m", "property": "electric field gradients and quadrupole couplings", "method": {"name": "r²SCAN", "program": "dft", "known_error": "In our tests on 74 crystals, 83 quadrupole couplings of various elements lay typically 10% from the measured ones, and within 25% four times in five, though small ones can be far off."}, "notes": ["The gradients are for atoms at rest. Vzz is the tensor's principal value of largest size. A coupling is the size of eQVzz/h, for the isotope's tabulated quadrupole moment Q (Stone, IAEA, INDC(NDS)-0833, 2021). A site's number counts its element's sites in the structure's order.", "Spin–orbit coupling is left out, which can move the gradients at and beside Sn. In our tests it moved some heavy elements' by next to nothing, and Bi's in Bi₂Se₃ by over half.", "The remaining notes are on the crystal's structure and ground state.", "In a wide-gap oxide of Ti, V, Nb, Ta, Mo or W, the gap in r²SCAN is typically 0 to 15% below the measured edge of absorption, by our tests."], "caution": "Some of these results are doubtful; see the notes after them.", "structure": {"cell": {"a": 18.596, "b": 6.065, "c": 15.418, "beta": 126.89}, "sites": [["Mg", "4g", 0, 0.24, 0], ["Mg", "4h", 0, 0.2482, 0.5], ["Mg", "4i", 0.0601, 0, 0.3823], ["Mg", "4i", 0.1776, 0, 0.1192], ["Mg", "4i", 0.2426, 0, 0.9977], ["Mg", "4i", 0.2465, 0, 0.4993], ["Mg", "8j", 0.1383, 0.2546, 0.7812], ["Mg", "8j", 0.1416, 0.2476, 0.2831], ["Ti", "4i", 0.4371, 0, 0.6134], ["Sn", "4i", 0.3222, 0, 0.8841], ["B", "4i", 0.0394, 0, 0.8577], ["B", "4i", 0.1799, 0, 0.637], ["B", "4i", 0.3159, 0, 0.3596], ["B", "4i", 0.4553, 0, 0.1404], ["O", "4i", 0.0468, 0, 0.2386], ["O", "4i", 0.0528, 0, 0.9561], ["O", "4i", 0.0941, 0, 0.5421], ["O", "4i", 0.1117, 0, 0.8532], ["O", "4i", 0.1896, 0, 0.7346], ["O", "4i", 0.2409, 0, 0.3578], ["O", "4i", 0.2562, 0, 0.6422], ["O", "4i", 0.3081, 0, 0.2651], ["O", "4i", 0.3814, 0, 0.1395], ["O", "4i", 0.4026, 0, 0.4586], ["O", "4i", 0.4481, 0, 0.0451], ["O", "4i", 0.4589, 0, 0.7615], ["O", "8j", 0.0163, 0.2679, 0.6426], ["O", "8j", 0.1228, 0.2539, 0.1439], ["O", "8j", 0.1532, 0.2641, 0.4244], ["O", "8j", 0.2321, 0.257, 0.0776]], "relaxed_in": "r²SCAN", "starting_structure": "a calculated one from the Materials Project"}, "values": {"sites": {"Mg1": {"Vzz_1e21_V_per_m2": -2.07, "asymmetry": 0.13, "isotope": "25Mg", "quadrupole_coupling_size_MHz": 9.98, "highest_NQR_line_MHz": 2.98}, "Mg2": {"Vzz_1e21_V_per_m2": -1.51, "asymmetry": 0.03, "isotope": "25Mg", "quadrupole_coupling_size_MHz": 7.27, "highest_NQR_line_MHz": 2.18}, "Mg3": {"Vzz_1e21_V_per_m2": 1.1, "asymmetry": 0.73, "isotope": "25Mg", "quadrupole_coupling_size_MHz": 5.28, "highest_NQR_line_MHz": 1.46}, "Mg4": {"Vzz_1e21_V_per_m2": 1.17, "asymmetry": 0.88, "isotope": "25Mg", "quadrupole_coupling_size_MHz": 5.65, "highest_NQR_line_MHz": 1.52}, "Mg5": {"Vzz_1e21_V_per_m2": 0.75, "asymmetry": 0.98, "isotope": "25Mg", "quadrupole_coupling_size_MHz": 3.63, "highest_NQR_line_MHz": 0.963}, "Mg6": {"Vzz_1e21_V_per_m2": -0.56, "asymmetry": 0.78, "isotope": "25Mg", "quadrupole_coupling_size_MHz": 2.7, "highest_NQR_line_MHz": 0.741}, "Mg7": {"Vzz_1e21_V_per_m2": -1.96, "asymmetry": 0.12, "isotope": "25Mg", "quadrupole_coupling_size_MHz": 9.42, "highest_NQR_line_MHz": 2.82}, "Mg8": {"Vzz_1e21_V_per_m2": -2.32, "asymmetry": 0.22, "isotope": "25Mg", "quadrupole_coupling_size_MHz": 11.2, "highest_NQR_line_MHz": 3.32}, "Ti": {"Vzz_1e21_V_per_m2": 7.53, "asymmetry": 0.44, "isotope": "49Ti", "quadrupole_coupling_size_MHz": 45.0, "highest_NQR_line_MHz": 9.44}, "Sn": {"Vzz_1e21_V_per_m2": 17.5, "asymmetry": 0.31}, "B1": {"Vzz_1e21_V_per_m2": 2.78, "asymmetry": 0.03, "Vzz_axis": "along b", "isotope": "11B", "quadrupole_coupling_size_MHz": 2.73, "highest_NQR_line_MHz": 1.37}, "B2": {"Vzz_1e21_V_per_m2": 2.74, "asymmetry": 0.24, "Vzz_axis": "along b", "isotope": "11B", "quadrupole_coupling_size_MHz": 2.69, "highest_NQR_line_MHz": 1.36}, "B3": {"Vzz_1e21_V_per_m2": 2.73, "asymmetry": 0.19, "Vzz_axis": "along b", "isotope": "11B", "quadrupole_coupling_size_MHz": 2.68, "highest_NQR_line_MHz": 1.35}, "B4": {"Vzz_1e21_V_per_m2": 2.72, "asymmetry": 0.16, "Vzz_axis": "along b", "isotope": "11B", "quadrupole_coupling_size_MHz": 2.67, "highest_NQR_line_MHz": 1.34}, "O1": {"Vzz_1e21_V_per_m2": 6.09, "asymmetry": 0.97, "isotope": "17O", "quadrupole_coupling_size_MHz": 3.77, "highest_NQR_line_MHz": 1.0}, "O2": {"Vzz_1e21_V_per_m2": 6.31, "asymmetry": 0.89, "isotope": "17O", "quadrupole_coupling_size_MHz": 3.91, "highest_NQR_line_MHz": 1.05}, "O3": {"Vzz_1e21_V_per_m2": 6.24, "asymmetry": 0.92, "isotope": "17O", "quadrupole_coupling_size_MHz": 3.86, "highest_NQR_line_MHz": 1.04}, "O4": {"Vzz_1e21_V_per_m2": 6.02, "asymmetry": 0.86, "isotope": "17O", "quadrupole_coupling_size_MHz": 3.73, "highest_NQR_line_MHz": 1.01}, "O5": {"Vzz_1e21_V_per_m2": 5.54, "asymmetry": 0.07, "isotope": "17O", "quadrupole_coupling_size_MHz": 3.43, "highest_NQR_line_MHz": 1.03}, "O6": {"Vzz_1e21_V_per_m2": 6.5, "asymmetry": 0.89, "isotope": "17O", "quadrupole_coupling_size_MHz": 4.02, "highest_NQR_line_MHz": 1.08}, "O7": {"Vzz_1e21_V_per_m2": 6.13, "asymmetry": 0.86, "isotope": "17O", "quadrupole_coupling_size_MHz": 3.79, "highest_NQR_line_MHz": 1.03}, "O8": {"Vzz_1e21_V_per_m2": -6.09, "asymmetry": 0.98, "isotope": "17O", "quadrupole_coupling_size_MHz": 3.77, "highest_NQR_line_MHz": 1.0}, "O9": {"Vzz_1e21_V_per_m2": 6.19, "asymmetry": 0.91, "isotope": "17O", "quadrupole_coupling_size_MHz": 3.83, "highest_NQR_line_MHz": 1.03}, "O10": {"Vzz_1e21_V_per_m2": 6.24, "asymmetry": 0.36, "isotope": "17O", "quadrupole_coupling_size_MHz": 3.86, "highest_NQR_line_MHz": 1.13}, "O11": {"Vzz_1e21_V_per_m2": 6.47, "asymmetry": 0.2, "isotope": "17O", "quadrupole_coupling_size_MHz": 4.01, "highest_NQR_line_MHz": 1.19}, "O12": {"Vzz_1e21_V_per_m2": 5.96, "asymmetry": 0.41, "isotope": "17O", "quadrupole_coupling_size_MHz": 3.69, "highest_NQR_line_MHz": 1.07}, "O13": {"Vzz_1e21_V_per_m2": -1.6, "asymmetry": 0.5, "isotope": "17O", "quadrupole_coupling_size_MHz": 0.992, "highest_NQR_line_MHz": 0.285}, "O14": {"Vzz_1e21_V_per_m2": 6.08, "asymmetry": 0.22, "isotope": "17O", "quadrupole_coupling_size_MHz": 3.76, "highest_NQR_line_MHz": 1.12}, "O15": {"Vzz_1e21_V_per_m2": 2.64, "asymmetry": 0.18, "isotope": "17O", "quadrupole_coupling_size_MHz": 1.64, "highest_NQR_line_MHz": 0.488}, "O16": {"Vzz_1e21_V_per_m2": 6.21, "asymmetry": 0.34, "isotope": "17O", "quadrupole_coupling_size_MHz": 3.84, "highest_NQR_line_MHz": 1.13}}}, "ground_state": {"method": "r²SCAN", "program": "dft", "energy_above_hull_meV_per_atom": 0, "magnetic_order": "none"}, "notes_on_the_results": {"notes": ["By Löwdin's projections, B1's p orbital along the axis of Vzz holds 0.54 electrons, and the two across it 0.64 each on average; B2's p orbital along the axis of Vzz holds 0.53 electrons, and the two across it 0.64 each on average; B3's p orbital along the axis of Vzz holds 0.53 electrons, and the two across it 0.64 each on average. These counts move charge from anions to cations, so they compare only between sites with like neighbours, and to about 0.03 electron. In our tests an imbalance of under 0.2 electron followed the gradient poorly.", "Where the asymmetry is near 1, Vzz's sign and axis say little.", "The remaining notes are on the crystal's structure and ground state.", "The crystal's relaxation began in space group P-1 with 72 atoms in the primitive cell, and ended within 0.03 Å of the higher symmetry of space group C2/m."]}, "run_times": {"this_property": ["r²SCAN single point with electric field gradients (72 atoms, 72 k-points): 39 s on 16 vCPUs (AMD EPYC).", "r²SCAN single point (72 atoms, 72 k-points): 74 s on 16 vCPUs (AMD EPYC).", "Together these used 30 vCPU-minutes."]}}